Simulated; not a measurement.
{"formula": "Sr3IrZn", "space_group": "Pmmn", "property": "relaxed structure and formation energy", "method": {"name": "r²SCAN", "program": "our DFT code", "known_error": "On alloys and other crystals with few anions or none in our tests, it missed measured formation enthalpies by 0.05 eV per atom and volumes by 1.5% on average. Its competing phases and elements may have used any of our builds. Put on one zero, their energies agreed within 0.13 meV per atom in nine of ten, but about one magnetic run in fifty ended in another state."}, "notes": ["A learned potential took the relaxation's first steps, and DFT finished it. No distortion of lower symmetry was looked for, except any that an order of spins or orbitals brings, so the crystal may be unstable against one.", "The values with spin–orbit coupling rest on a further run, with no atom moved. All the others leave it out. In our tests on six compounds, our DFT code and VASP differed by 0.01 eV per atom on average in the coupling's effect on the formation energy.", "The hull is built from a list of measured and predicted phases of these elements, in the same method. Most of those were relaxed by a learned potential and then loosely by DFT, which in a few left the potential's cell as it was.", "In our tests the cohesive energies of 22 transition metals missed by 0.4 eV per atom on average, and a compound carries its elements' errors in proportion.", "The states at the Fermi level are averaged over about 0.1 eV.", "A label such as Sr1 counts that element's sites, in the structure's order.", "The formation energy is relative to fcc Sr (ferromagnetic in r²SCAN, unlike the real metal; the moments lower that metal by about 8 meV per Sr atom), fcc Ir and hcp Zn.", "Our list of phases has no other structure of this formula, so none was compared."], "structure": {"origin_choice": 2, "cell": {"a": 4.51, "b": 9.996, "c": 7.091}, "sites": [["Sr", "2a", 0.25, 0.25, 0.255], ["Sr", "4e", 0.25, 0.0588, 0.7117], ["Ir", "2b", 0.25, 0.75, 0.443], ["Zn", "2b", 0.25, 0.75, 0.0961]], "relaxed_in": "r²SCAN", "before_relaxation": {"source": "a calculated one from the Alexandria database", "space_group": "Pmmn", "origin_choice": 2, "cell": {"a": 4.565, "b": 9.972, "c": 7.121}, "sites": [["Sr", "2a", 0.25, 0.25, 0.2476], ["Sr", "4e", 0.25, 0.0579, 0.7065], ["Ir", "2b", 0.25, 0.75, 0.4519], ["Zn", "2b", 0.25, 0.75, 0.0996]]}}, "values": {"formation_energy_eV_per_atom": -0.212, "energy_above_hull_meV_per_atom": 74, "cohesive_energy_eV_per_atom": 3.01, "band_gap_eV": 0.0, "states_at_fermi_level_per_eV_per_atom": 0.57, "unenhanced_sommerfeld_coefficient_mJ_per_K2_per_mol_of_atoms": 1.35, "density_g_per_cm3": 5.41, "volume_Å3_per_atom": 31.97, "magnetic_order": "none", "formation_energy_with_spin_orbit_eV_per_atom": -0.195, "band_gap_with_spin_orbit_eV": 0.0, "states_at_fermi_level_with_spin_orbit_per_eV_per_atom": 0.6, "dimensions_of_bonding": 3, "is_polar": false, "nearest_neighbours_Å": {"Ir–Zn": 2.46, "Sr–Ir": 3.11}, "neighbours": {"Sr1": "2 Ir at 3.11 Å, 2 Zn at 3.36 Å and 6 Sr (2 at 3.76 and 4 at 3.83 Å)", "Sr2": "3 Ir (2 at 3.15 and 1 at 3.63 Å), 2 Zn at 3.26 Å and 6 Sr at 3.76 to 3.93 Å", "Ir": "1 Zn at 2.46 Å and 8 Sr (2 at 3.11, 4 at 3.15 and 2 at 3.63 Å)", "Zn": "1 Ir at 2.46 Å and 6 Sr (4 at 3.26 and 2 at 3.36 Å)"}, "lowest_mixture_of_other_formulas": [{"formula": "Sr2IrZn", "space_group": "R3m", "share_of_atoms": 0.48, "formation_energy_eV_per_atom": -0.349, "structure_is_from": "OQMD"}, {"formula": "Sr6Ir", "space_group": "Pnma", "share_of_atoms": 0.28, "formation_energy_eV_per_atom": -0.158, "structure_is_from": "Alexandria"}, {"formula": "Sr3IrZn2", "space_group": "Pnma", "share_of_atoms": 0.24, "formation_energy_eV_per_atom": -0.308, "structure_is_from": "Alexandria"}], "energy_above_that_mixture_meV_per_atom": 74}, "notes_on_the_results": {"notes": ["No lower state came from starting with parallel or opposed spins."]}, "run_times": {"relaxation_and_ground_state": ["The learned potential PET-MAD, first guess at the structure, which DFT may not use (10 atoms): 18 s on 4 vCPUs (AMD EPYC).", "Our DFT code, r²SCAN single point, 11 runs (10 atoms): from 14 s (108 k-points, light settings) to 48 s (108 k-points, spin-polarised, light settings) on 4 vCPUs (AMD EPYC), summing to 4.7 min.", "Our DFT code, r²SCAN single point, 3 runs (spin-polarised, light settings): from 18 s (10 atoms, 108 k-points) to 27 s (20 atoms, 63 k-points) on 16 vCPUs (AMD EPYC), summing to 71 s.", "Our DFT code, r²SCAN relaxation, 2 runs (10 atoms): 11 s (126 k-points, 5 steps) and 21 s (288 k-points, 6 steps) on 16 vCPUs (AMD EPYC).", "Our DFT code, r²SCAN single point with band energies (10 atoms, 144 k-points, bands at 150 k-points): 13 s on 16 vCPUs (AMD EPYC).", "Our DFT code, r²SCAN single point with density of states (10 atoms, 72 k-points, 576-point k-mesh for the density of states): 13 s on 16 vCPUs (AMD EPYC).", "Our DFT code, r²SCAN+SOC single point with density of states (10 atoms, 72 k-points, 576-point k-mesh for the density of states): 48 s on 16 vCPUs (AMD EPYC).", "Together these used 67 vCPU-minutes."]}}